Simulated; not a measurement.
{"reaction": "Ge(NEt2)4 + HF → GeF(NEt2)3 + HNEt2", "what": "Exchange of NEt2 in tetrakis(diethylamino)germane with HF, in the gas", "ligands": {"NEt2": "diethylamido"}, "about": "Each species is calculated as one uncharged molecule in vacuum, in its lowest form found, whatever its form in a real solid, liquid or vapour. Molecules are chosen to fill series, and some have never been made.", "series": ["Exchange of NEt2 in M(NEt2)4 with HF, in the gas", "Exchange of X in GeX4 with HF, in the gas", "Exchange of NEt2 in Ge(NEt2)4 with a co-reactant, in the gas"], "method": {"program": "The DFT code, in Gaussian basis sets, with all electrons and scalar relativity (X2C).", "structures": "Shapes, conformers and spins were searched with the learned potential OrbMol-v2. The lowest few of each spin were then relaxed in PBE0-D3(BJ), which also gave the harmonic vibrations. That used x2c-TZVPPall on C and H, and the energies' basis on other atoms.", "energies": "Single points on those structures, each with a search for lower electronic states, in x2c-TZVPPall (quadruple zeta from K on) with added diffuse functions, and with no counterpoise correction. Open shells are unrestricted, and so is a singlet where that lowers it. Each species has the spin that is lowest in ωB97M-V, which is the main method. ωB97M(2) is a double hybrid.", "thermal_terms": "An ideal gas at 1 bar, of rigid rotors with PBE0-D3(BJ)'s unscaled harmonic vibrations. The entropy of modes under about 100 cm⁻¹ is damped by Grimme's formula. Only one conformer counts, so entropies and free energies of floppy molecules are rough. All the methods share these terms, and the spin–orbit shift.", "charges_and_bond_orders": "Intrinsic charges and spin populations come from the DFT code's own form of intrinsic atomic orbitals, and bond orders are Wiberg–Mayer indices in similar orbitals.", "spin_orbit_coupling": "Only degenerate radicals' first-order lowering is counted, from their PBE0 orbitals, or for a free atom from the DFT code's built-in PBE atom."}, "check_against_measurements": "This reaction counts as unchecked, as the check had too few cases like it. On 30 measured exchange enthalpies (nearly all the mean, per ligand, of replacing all of a centre's halides, methyls or hydrides with HF or water), ωB97M-V is off by a mean of 5 kJ/mol (11%), and passes the marks that were set beforehand.", "check_of_the_search": "Of 139 random reactions that were searched again, with 2.5 times the effort and other random starts, 0 of 263 species and 2 of 32 saddles came out over 4 kJ/mol lower. The largest fall in a barrier was 41 kJ/mol (13%). The reaction enthalpies moved by a mean of 0.1 kJ/mol (0.04%). That leaves out 1 whose repeat hadn't ended.", "products_less_reactants": {"enthalpy_at_298_K_kJ_per_mol": {"ωB97M-V": -68.9, "PBE0-D3(BJ)": -70.2, "r²SCAN-D4": -81.4, "ωB97M(2)": -69.9}, "agreement": "The 4 values agree on its sign. They span 13 kJ/mol, or 18% of ωB97M-V's.", "its_parts_kJ_per_mol": {"ωB97M-V electronic energy": -72.2, "spin–orbit shift": 0.0, "PBE0-D3(BJ) zero-point energy": 5.6, "heating to 298 K": -2.2}, "PBE0-D3(BJ)_entropy_at_298_K_J_per_mol_K": 64, "ωB97M-V_Gibbs_energy_at_1_bar_kJ_per_mol": {"298 K": -88, "500 K": -100, "700 K": -111}, "D3(BJ)_dispersion's_part_of_PBE0's_value_kJ_per_mol": 38.3}, "barrier": {"path": "One step, in the reactant's spin, in which one molecule of the co-reactant binds to the centre, and passes a hydrogen to the leaving ligand's donor atom. No other mechanism was searched, and one may be faster. Any complex of the two reactants isn't calculated here. Where a Lewis acid meets a base such as NH3 or H2O, the barrier from their complex can be higher by 100 kJ/mol or more.", "search": "It's the lowest found in 48 tries with the learned potential OrbMol-v2, refined in PBE0-D3(BJ). Only the potential's own saddle, which lies close by, was followed downhill to both sides.", "check_against_measurements": "This kind of step is unchecked, as the check had no such case. A check on 9 measured activation energies (of β-hydride elimination from alkyls of B, Al and Ga, and of the decay of SiH4, Si2H6 and GeH4) missed its marks, as only 5 gave a saddle in PBE0. With ωB97M-V added for such saddles, 9 of the same cases give one, and ωB97M-V is off by a mean of 10 kJ/mol (6.3%), and most on Si2H6, whose saddle lies under its products. Its changes between like molecules are 83% off, and too few are clear for a verdict.", "notes": ["The saddle lies below the separate reactants, which first bind to each other."], "from_the_separate_reactants_to_the_saddle_without_tunnelling": {"enthalpy_at_298_K_kJ_per_mol": {"ωB97M-V": -3.4, "PBE0-D3(BJ)": 1.1, "r²SCAN-D4": -13.5, "ωB97M(2)": -1.7}, "agreement": "The 4 values leave its sign open, as at least one is within 4 kJ/mol of zero. They span 15 kJ/mol.", "its_parts_kJ_per_mol": {"ωB97M-V electronic energy": -12.1, "spin–orbit shift": 0.0, "PBE0-D3(BJ) zero-point energy": 16.5, "heating to 298 K": -7.8}, "PBE0-D3(BJ)_entropy_at_298_K_J_per_mol_K": -169, "ωB97M-V_Gibbs_energy_at_1_bar_kJ_per_mol": {"298 K": 47, "500 K": 80, "700 K": 113}, "D3(BJ)_dispersion's_part_of_PBE0's_value_kJ_per_mol": -10.4}, "saddle_in_PBE0-D3(BJ)": {"imaginary_wavenumber_cm⁻¹": 143, "breaking": [{"bond": "F–H", "length_Å": 1.441, "order": 0.17}, {"bond": "Ge–N", "length_Å": 2.017, "order": 0.54}], "forming": [{"bond": "N–H", "length_Å": 1.07, "order": 0.67}, {"bond": "Ge–F", "length_Å": 2.334, "order": 0.17}], "moving_hydrogen's_intrinsic_charge_e": 0.35, "centre's_intrinsic_charge_e": 1.31, "atoms_Å": "Ge 0.000 0.000 0.000; C 1.763 2.829 -1.735; C 0.430 2.158 -1.993; N 0.516 0.693 -1.823; C 0.089 -0.094 -2.992; C 1.128 -0.063 -4.094; H 2.143 2.573 -0.747; H 1.658 3.913 -1.796; H 2.508 2.513 -2.467; H 0.093 2.366 -3.011; H -0.341 2.542 -1.322; H -0.867 0.290 -3.348; H -0.072 -1.119 -2.655; H 1.311 0.952 -4.451; H 2.074 -0.477 -3.738; H 0.793 -0.659 -4.944; C 3.095 1.059 2.001; C 1.764 0.350 2.181; N 0.654 0.907 1.427; C 0.387 2.317 1.614; C 0.100 2.698 3.058; H 3.051 2.101 2.328; H 3.394 1.018 0.955; H 3.862 0.564 2.601; H 1.496 0.340 3.246; H 1.878 -0.693 1.885; H 1.219 2.938 1.255; H -0.476 2.579 0.999; H 0.968 2.534 3.698; H -0.730 2.118 3.465; H -0.160 3.757 3.120; C 0.967 -3.592 -1.361; C 1.011 -2.752 -0.095; N -0.101 -1.816 -0.001; C -1.298 -2.407 0.575; C -1.265 -2.533 2.091; H 0.004 -4.093 -1.486; H 1.743 -4.361 -1.339; H 1.143 -2.969 -2.240; H 1.944 -2.196 -0.066; H 0.993 -3.414 0.779; H -1.436 -3.398 0.128; H -2.173 -1.827 0.283; H -0.415 -3.132 2.424; H -2.176 -3.008 2.463; H -1.179 -1.548 2.555; C -3.324 2.014 1.336; C -2.455 0.769 1.242; N -1.765 0.599 -0.021; C -2.636 0.212 -1.115; C -3.105 1.349 -2.013; H -2.751 2.912 1.098; H -3.720 2.120 2.349; H -4.177 1.967 0.656; H -1.708 0.796 2.035; H -3.089 -0.109 1.452; H -2.146 -0.547 -1.734; H -3.523 -0.291 -0.703; H -3.770 0.969 -2.793; H -3.644 2.108 -1.448; H -2.265 1.845 -2.501; F 2.245 -0.311 -0.554; H 1.512 0.393 -1.575"}}, "rates": {"method": "Transition-state theory for this one path, with no tunnelling or recrossing, for a free precursor molecule in 100 Pa of the co-reactant. It's capped where the step or its reverse would outrun the collisions of hard spheres 5 Å across. Where the two bind by over about 90 kJ/mol, most of the precursor can be held as their complex, and reacts more slowly than this. It's the forward rate alone, in the high-pressure limit, so a small molecule at a reactor's pressure can be far slower, and a surface far faster. The rates aren't checked against measurements, and an error of 10 kJ/mol changes one 8-fold at 300 °C. The methods share their entropies, whose error can be tenfold too, and isn't in the spread.", "200 °C": {"log10_of_the_rate_per_s": {"ωB97M-V": 1.7, "PBE0-D3(BJ)": 1.2, "r²SCAN-D4": 2.8, "ωB97M(2)": 1.5}, "spread_across_methods_in_powers_of_ten": 1.6, "in_ωB97M-V": {"set_by": "the saddle", "ΔH_kJ_per_mol": -6, "log10_of_the_prefactor_of_exp(−ΔH/RT)_per_s": 1.0}}, "300 °C": {"log10_of_the_rate_per_s": {"ωB97M-V": 1.7, "PBE0-D3(BJ)": 1.3, "r²SCAN-D4": 2.6, "ωB97M(2)": 1.5}, "spread_across_methods_in_powers_of_ten": 1.3, "in_ωB97M-V": {"set_by": "the saddle", "ΔH_kJ_per_mol": -6, "log10_of_the_prefactor_of_exp(−ΔH/RT)_per_s": 1.1}}, "400 °C": {"log10_of_the_rate_per_s": {"ωB97M-V": 1.7, "PBE0-D3(BJ)": 1.4, "r²SCAN-D4": 2.5, "ωB97M(2)": 1.6}, "spread_across_methods_in_powers_of_ten": 1.1, "in_ωB97M-V": {"set_by": "the saddle", "ΔH_kJ_per_mol": -7, "log10_of_the_prefactor_of_exp(−ΔH/RT)_per_s": 1.2}}}, "species": [{"species": "Ge(NEt2)4", "name": "tetrakis(diethylamino)germane", "formula": "C16H40GeN4", "spin": "singlet", "starts_relaxed": {"by the learned potential": 56, "by DFT, until clearly higher": 2}, "in_PBE0-D3(BJ)": {"bonds_to_the_centre": [{"ligand": "NEt2", "count": 4, "distances_Å": {"Ge–N": 1.83}, "bond_order": 0.82, "relaxed_force_constant_N_per_m": 334, "ligand's_intrinsic_charge_e": -0.33}], "angles_degrees": {"N–Ge–N": [105, 111, 112, 114]}, "centre's_charge_e": {"intrinsic": 1.3, "Bader": 2.22}, "dipole_moment_D": 0.34, "highest_filled_level_eV": -5.85, "orbital_gap_eV": 5.64, "zero_point_energy_kJ_per_mol": 1464.8, "entropy_at_298_K_J_per_mol_K": 774, "strongest_harmonic_infrared_bands_[cm⁻¹,km/mol]": [[1051, 254], [1246, 144], [2948, 162], [3046, 242], [3121, 301]], "atoms_Å": "Ge 0.000 0.000 0.000; C 2.419 2.347 -1.732; C 0.959 1.934 -1.831; N 0.712 0.522 -1.603; C 0.476 -0.271 -2.791; C 1.712 -0.493 -3.647; H 2.802 2.162 -0.728; H 2.533 3.413 -1.948; H 3.039 1.787 -2.433; H 0.572 2.201 -2.823; H 0.378 2.537 -1.125; H -0.305 0.195 -3.415; H 0.081 -1.239 -2.477; H 2.099 0.446 -4.045; H 2.506 -0.965 -3.063; H 1.477 -1.140 -4.496; C 3.294 0.525 1.554; C 1.921 0.140 2.085; N 0.796 0.787 1.444; C 0.645 2.210 1.670; C 0.398 2.578 3.124; H 3.480 1.597 1.653; H 3.390 0.263 0.499; H 4.078 0.003 2.108; H 1.884 0.337 3.163; H 1.788 -0.938 1.982; H 1.513 2.779 1.303; H -0.209 2.548 1.078; H 1.252 2.339 3.760; H -0.473 2.049 3.516; H 0.216 3.651 3.213; C 1.370 -3.615 -1.214; C 1.451 -2.437 -0.255; N 0.172 -1.817 0.022; C -0.782 -2.595 0.784; C -0.453 -2.759 2.262; H 0.771 -4.431 -0.806; H 2.369 -4.010 -1.410; H 0.928 -3.315 -2.165; H 2.104 -1.674 -0.688; H 1.949 -2.770 0.668; H -0.890 -3.583 0.324; H -1.759 -2.115 0.687; H 0.513 -3.247 2.408; H -1.210 -3.370 2.760; H -0.419 -1.787 2.759; C -3.240 1.831 1.595; C -2.429 0.562 1.389; N -1.754 0.488 0.113; C -2.595 0.305 -1.054; C -2.811 1.567 -1.875; H -2.610 2.715 1.490; H -3.686 1.841 2.593; H -4.053 1.908 0.870; H -1.671 0.490 2.172; H -3.096 -0.306 1.523; H -2.169 -0.467 -1.706; H -3.565 -0.093 -0.728; H -3.458 1.367 -2.733; H -3.267 2.355 -1.276; H -1.858 1.943 -2.249"}}, {"species": "HF", "name": "hydrogen fluoride", "formula": "HF", "smiles": "F", "spin": "singlet"}, {"species": "GeF(NEt2)3", "name": "tris(diethylamino)fluorogermane", "formula": "C12H30FGeN3", "spin": "singlet", "starts_relaxed": {"by the learned potential": 60, "by DFT, until clearly higher": 2}, "in_PBE0-D3(BJ)": {"bonds_to_the_centre": [{"ligand": "F", "count": 1, "distances_Å": {"Ge–F": 1.756}, "bond_order": 0.59, "relaxed_force_constant_N_per_m": 356, "ligand's_intrinsic_charge_e": -0.57}, {"ligand": "NEt2", "count": 3, "distances_Å": {"Ge–N": 1.796}, "bond_order": 0.88, "relaxed_force_constant_N_per_m": 399, "ligand's_intrinsic_charge_e": -0.29}], "angles_degrees": {"F–Ge–N": [106], "N–Ge–N": [113]}, "centre's_charge_e": {"intrinsic": 1.45, "Bader": 2.33}, "dipole_moment_D": 2.1, "highest_filled_level_eV": -6.21, "orbital_gap_eV": 5.95, "zero_point_energy_kJ_per_mol": 1102.7, "entropy_at_298_K_J_per_mol_K": 679, "strongest_harmonic_infrared_bands_[cm⁻¹,km/mol]": [[1051, 219], [1234, 260], [1406, 182], [3012, 250], [3120, 301]], "atoms_Å": "Ge 0.000 0.000 0.000; F 0.717 1.581 -0.263; C 1.148 -3.566 0.612; C 1.529 -2.385 -0.268; N 1.365 -1.104 0.379; C 2.394 -0.684 1.307; C 3.643 -0.141 0.632; H 1.322 -4.511 0.093; H 1.730 -3.582 1.535; H 0.091 -3.515 0.885; H 0.913 -2.398 -1.170; H 2.566 -2.499 -0.607; H 1.980 0.086 1.965; H 2.660 -1.523 1.963; H 4.090 -0.883 -0.033; H 4.396 0.137 1.374; H 3.395 0.742 0.041; C -2.301 -2.407 -1.826; C -2.193 -0.911 -1.569; N -0.832 -0.427 -1.533; C -0.164 -0.211 -2.800; C -0.568 1.081 -3.493; H -3.346 -2.719 -1.878; H -1.816 -2.969 -1.024; H -1.823 -2.687 -2.767; H -2.761 -0.365 -2.332; H -2.668 -0.678 -0.613; H 0.917 -0.201 -2.628; H -0.353 -1.064 -3.463; H -1.642 1.110 -3.686; H -0.309 1.938 -2.868; H -0.056 1.183 -4.452; C -2.319 -1.677 2.497; C -1.151 -0.703 2.507; N -1.137 0.196 1.375; C -2.028 1.338 1.416; C -1.523 2.479 2.284; H -2.306 -2.311 3.386; H -2.273 -2.321 1.616; H -3.277 -1.152 2.477; H -1.161 -0.125 3.439; H -0.215 -1.268 2.510; H -2.174 1.703 0.394; H -3.019 1.016 1.761; H -2.242 3.302 2.300; H -0.575 2.854 1.896; H -1.367 2.155 3.315"}}, {"species": "HNEt2", "name": "diethylamine", "formula": "C4H11N", "smiles": "CCNCC", "spin": "singlet"}], "run_times": ["search over shapes, conformers and spins, with the learned potential OrbMol-v2, 4 runs (2 to 61 atoms): 10 to 1,490 s each on 4 vCPUs (AMD EPYC).", "PBE0-D3(BJ) relaxations and vibrations, in the DFT code (61 atoms): 993 s on 32 vCPUs (AMD EPYC).", "single points in four functionals, with PBE0's charges and bond orders, in the DFT code, 2 runs (61 to 63 atoms): 425 to 535 s each on 32 vCPUs (AMD EPYC).", "PBE0-D3(BJ) relaxations and vibrations, in the DFT code, 2 runs (2 to 16 atoms): 4 to 40 s each on 4 vCPUs (AMD EPYC).", "single points in four functionals, with PBE0's charges and bond orders, in the DFT code, 2 runs (2 to 16 atoms): 9 to 66 s each on 4 vCPUs (AMD EPYC).", "PBE0-D3(BJ) relaxations and vibrations, in the DFT code (47 atoms): 678 s on 16 vCPUs (AMD EPYC).", "single points in four functionals, with PBE0's charges and bond orders, in the DFT code (47 atoms): 393 s on 16 vCPUs (AMD EPYC).", "search for the saddle point, with the learned potential OrbMol-v2 (63 atoms): 6,675 s on 4 vCPUs (AMD EPYC).", "PBE0-D3(BJ) saddle search and vibrations, in the DFT code (63 atoms): 792 s on 32 vCPUs (AMD EPYC)."]}